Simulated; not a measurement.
{"formula": "CeRuIn", "space_group": "C2/m", "property": "plasma frequency and Fermi velocity", "method": {"name": "r²SCAN", "program": "The DFT code and BoltzTraP2 26.3.1", "known_error": "In our tests on 28 metals, its plasma frequencies missed the measured ones by 13% in the median and were mostly too high, most of all in the magnets Fe and FeSn, at 1.7 and 2.6 times the measured."}, "notes": ["BoltzTraP2 interpolated the bands from 440 irreducible k-points. The sums over the Fermi surface are at 300 K, without spin–orbit coupling. The plasma frequency is Drude's, unscreened. All electrons are taken to have one mean free path λ, which isn't calculated. Correlations that make electrons heavier are left out.", "Where Ce's 4f states lie at the Fermi level, their correlation can make the real velocity and plasma frequency far lower.", "The remaining notes are on the crystal's structure and ground state.", "r²SCAN leaves the 4f electron of trivalent Ce at the Fermi level, which can make an insulator a metal. A partly filled 4f shell has several states in r²SCAN, and a calculation can end in one that is up to 0.1 eV per atom above the lowest."], "structure": {"cell": {"a": 11.959, "b": 4.867, "c": 4.903, "beta": 107.63}, "sites": [["Ce", "4i", 0.133, 0, 0.3423], ["Ru", "4i", 0.1933, 0, 0.818], ["In", "4i", 0.4212, 0, 0.1892]], "relaxed_in": "r²SCAN", "starting_structure": "a calculated one from the Alexandria database"}, "values": {"plasma_frequency_eV": 2.29, "rms_fermi_velocity_1e5_m_per_s": 2.61, "resistivity_times_mean_free_path_1e-16_ohm_m2": 26.2, "lowest_plasma_frequency_eV": 1.68, "highest_plasma_frequency_eV": 2.78, "resistivity_times_mean_free_path_along_best_axis_1e-16_ohm_m2": 19.2, "resistivity_times_mean_free_path_along_worst_axis_1e-16_ohm_m2": 45.2}, "ground_state": {"method": "r²SCAN", "program": "dft", "energy_above_hull_meV_per_atom": 0, "magnetic_order": "none"}, "notes_on_the_results": {"notes": ["The plasma frequency is 2.78 eV along b, 2.28 at 2° from c and 1.68 at 2° from the normal to the bc plane, with a root mean square of 2.29. On their own k-mesh, these sums have 0.67 states per eV and atom at the Fermi level.", "The resistivity times λ is 19.2 × 10⁻¹⁶ Ω m² along b, 24.7 at 2° from c and 45.2 at 2° from the normal to the bc plane, with a harmonic mean of 26.2."]}, "run_times": {"this_property": ["r²SCAN single point with band energies, 3 runs (6 atoms, 360 k-points): from 13 s (bands at 164 k-points) to 20 s (bands at 320 k-points) on 16 vCPUs (Intel Xeon), summing to 46 s.", "BoltzTraP2, band interpolation and Boltzmann transport, 2 runs (6 atoms, 6 bands): 4 s (164 irreducible k-points) and 4 s (440 irreducible k-points) on 4 vCPUs (Intel Xeon).", "Together these used 13 vCPU-minutes."]}}